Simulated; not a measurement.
{"formula": "ErAgW2O8", "space_group": "C2/m", "property": "lattice thermal conductivity", "of": {"temperature_K": 600}, "method": {"name": "the phonons' Boltzmann equation with three-phonon, four-phonon and isotope scattering, and wave-like tunnelling between branches, on forces from r²SCAN", "program": "Our DFT code, phono3py 4.13 and FourPhonon 1.3, with our own scripts for the force constants", "known_error": "In our test of r²SCAN near 300 K on 7 crystals with such strongly damped phonons, it was typically a factor of 1.4 from the measured value, and mostly too low."}, "notes": ["The conductivity is a mean over directions, for the perfect lattice as it is at 0 K, whether or not that survives to this temperature.", "The force constants were fitted to the forces in 70 randomly displaced supercells, with Born charges found by perturbation theory in our DFT code with r²SCAN.", "The strongest bonds set the cubic forces' share, which says little of a loosely held atom.", "The carriers' medians are weighted by the heat that each mode carries, and that of the free path needn't be the product of the other two. These medians follow whichever modes still carry the heat, so more scattering can raise them.", "Branches are counted from the lowest at each wavevector.", "The phonons' mesh has 250 wavevectors, and a listed mode's share of the heat is that of all its equivalent wavevectors together. The modes nearest Γ also stand for the longer waves that the mesh misses, so their shares, and those of the lowest frequencies, depend on the mesh. The four-phonon rates are sampled at random, so the lifetime and share of a mode that is scattered mostly that way can be far off.", "Tunnelling between branches is in the conductivity, and is left out of the shares of the heat and of the medians.", "The 4f levels of Er, which scatter phonons and hold heat in a real crystal, are left out.", "Wavevectors q are in the reciprocal axes of the conventional cell.", "Our tests of these vibrations against measurement had no crystal with a partly filled 4f shell in the core.", "The values leave out spin–orbit coupling.", "The remaining notes are on the crystal's structure and ground state.", "Er is calculated as trivalent, with its 4f electrons held in the core, so their moment and levels are left out. Its PAW file is pslibrary's, regenerated with an added f projector that was set by agreement with VASP.", "r²SCAN puts Cu's and Ag's filled d levels too high, so such a compound's gap is typically 0.8 to 1.5 eV too narrow, and can close.", "With spin–orbit coupling a gap in r²SCAN is usually too narrow, so it needn't be nearer the real one than the gap without.", "The ground state's values with spin–orbit coupling are our DFT code's without it, plus the changes that VASP finds in r²SCAN, since our DFT code can't add it with our PAW files that hold 4f electrons in the core."], "caution": "Some of these results are doubtful; see the notes after them.", "structure": {"cell": {"a": 9.808, "b": 10.652, "c": 7.18, "beta": 126.99}, "sites": [["Ag", "4i", 0.1818, 0, 0.5169], ["Er", "4g", 0, 0.193, 0], ["W", "4h", 0, 0.3325, 0.5], ["W", "4i", 0.2938, 0, 0.0305], ["O", "4i", 0.0591, 0, 0.8686], ["O", "4i", 0.4774, 0, 0.6617], ["O", "8j", 0.0477, 0.2324, 0.3495], ["O", "8j", 0.1697, 0.3691, 0.088], ["O", "8j", 0.2266, 0.3747, 0.7537]], "relaxed_in": "r²SCAN", "starting_structure": "a measured one from the Crystallography Open Database"}, "values": {"conductivity_W_per_m_K": 1.1, "conductivity_by_axis_W_per_m_K": {"a": 1.1, "b": 1.1, "c": 1.1}, "principal_conductivities_W_per_m_K": [1.1, 1.1, 1.2], "isotopically_pure_conductivity_W_per_m_K": 1.1, "conductivity_in_100_nm_grains_W_per_m_K": 1.0, "conductivity_by_axis_within_one_100_nm_grain_W_per_m_K": {"a": 1.0, "b": 1.0, "c": 1.1}, "frequency_below_which_heat_is_carried_in_100_nm_grains_cm-1": {"50%": 74, "90%": 690}, "percent_of_heat_by_the_lowest_three_branches_in_100_nm_grains": 32, "lattice_thermal_diffusivity_mm2_per_s": 0.36, "isochoric_heat_capacity_MJ_per_m3_K": 3.04, "heat_carriers": {"median_free_path_nm": 1.9, "median_speed_km_per_s": 1.9, "median_lifetime_ps": 1.3, "percent_of_heat_capacity_that_carries_half_the_heat": 1.7}, "frequency_below_which_heat_is_carried_cm-1": {"50%": 60, "90%": 668}, "percent_of_heat_by_frequency_cm-1": {"0 to 100": 61, "100 to 200": 13, "200 to 300": 5, "300 to 400": 5, "400 to 500": 3, "500 to 600": 1, "600 to 700": 3, "700 to 800": 3, "800 to 900": 3, "over 900": 2}, "percent_of_heat_by_branch": {"1": 9, "2": 17, "3": 10, "4": 10, "5": 7, "6": 1, "7 to 72": 46}, "modes_that_carry_the_most_heat": [{"branch": 2, "at": "q = (1/5, 0, 0)", "equivalent_wavevectors": 2, "frequency_cm-1": 19, "speed_km_per_s": 2.3, "lifetime_ps": 26, "percent_of_heat": 4.9}, {"branch": 2, "at": "q = (0, 1/5, 0)", "equivalent_wavevectors": 2, "frequency_cm-1": 15, "speed_km_per_s": 2.4, "lifetime_ps": 23, "percent_of_heat": 3.3}, {"branch": 2, "at": "q = (1/5, 0, −1/5)", "equivalent_wavevectors": 2, "frequency_cm-1": 21, "speed_km_per_s": 2.2, "lifetime_ps": 16, "percent_of_heat": 3.1}, {"branch": 3, "at": "q = (0, 1/5, 0)", "equivalent_wavevectors": 2, "frequency_cm-1": 28, "speed_km_per_s": 4.2, "lifetime_ps": 5.9, "percent_of_heat": 2.5}, {"branch": 5, "at": "q = (0, 0, 1/5)", "equivalent_wavevectors": 2, "frequency_cm-1": 54, "speed_km_per_s": 4.1, "lifetime_ps": 4.0, "percent_of_heat": 2.4}, {"branch": 4, "at": "q = (1/5, 0, 0)", "equivalent_wavevectors": 2, "frequency_cm-1": 40, "speed_km_per_s": 4.1, "lifetime_ps": 3.5, "percent_of_heat": 2.2}, {"branch": 4, "at": "q = (1/5, 0, −1/5)", "equivalent_wavevectors": 2, "frequency_cm-1": 42, "speed_km_per_s": 4.1, "lifetime_ps": 3.1, "percent_of_heat": 2.1}, {"branch": 2, "at": "q = (1/5, 1/5, 0)", "equivalent_wavevectors": 4, "frequency_cm-1": 23, "speed_km_per_s": 2.0, "lifetime_ps": 8.5, "percent_of_heat": 2.0}], "heat_capacity_weighted_anharmonic_linewidth_percent_of_frequency": 6.3, "cubic_forces_at_classical_thermal_displacements_percent_of_harmonic": 20, "four_phonon_percent_of_heat_carrying_phonons_scattering": 19, "tunnelling_percent_of_conductivity": 46}, "ground_state": {"method": "r²SCAN", "program": "our DFT code", "energy_above_hull_meV_per_atom": 0, "magnetic_order_without_4f_moments": "none"}, "notes_on_the_results": {"notes": ["The direction of the lowest principal value lies along b.", "The conductivity would be 16% higher without four-phonon scattering, and unchanged in the relaxation-time approximation.", "Our own correction for the longest sound waves, which phono3py's mesh samples poorly, gives 7% of the conductivity.", "The grains' walls are taken to scatter every phonon. The conductivity in grains includes 0.51 W/(m K) of tunnelling, which was calculated again with the walls' scattering added to the modes' widths. The values by axis within one grain include tunnelling.", "Tunnelling isn't calculated again for the mean values without four-phonon scattering and with one isotope of each element, but is held at 0.50 W/(m K).", "By the fitted force constants, the lowest optical mode at Γ is 34 cm⁻¹, moving the atoms mostly along b, with 96% of its kinetic energy on Ag; and the lowest mode of the waves that double the cell, at q = (0, 0, 1/2), is 29 cm⁻¹, moving the atoms mostly along b, with 76% of its kinetic energy on Ag and 14% on W. Under 40 cm⁻¹ the fit can be off by tens of cm⁻¹, and can hide a weak instability. A mode can be low because its atoms are heavy, so these shares needn't show which atom is held most loosely.", "At 600 K its phonons are strongly damped. Heat then also shifts their frequencies, which is left out, and can change the value by a third or more.", "A separate calculation of its harmonic spectrum, by frozen waves, found no imaginary mode at its own wavevectors.", "The remaining notes are on the crystal's structure and ground state.", "The ground state's band edges weren't searched for again with spin–orbit coupling, so its gap with that may be too wide."]}, "run_times": {"this_property": ["Drawing of randomly displaced supercells: 2 s on 4 vCPUs (AMD EPYC).", "Our DFT code, r²SCAN single point, 70 runs: from 6 s (72 atoms, 4 k-points) to 40 s (120 atoms, 2×2×2 k-mesh) on 16 vCPUs (AMD EPYC), summing to 18 min.", "Our DFT code, r²SCAN single point, 4 runs (96 atoms, 2 k-points): 29 to 34 s each on 4 vCPUs (AMD EPYC), summing to 2.1 min.", "Our DFT code, r²SCAN DFPT permittivity and Born charges with their ground state (24 atoms, 36 k-points, 4×4×4 k-mesh for the field's response in a reduced basis): 5.2 min on 16 vCPUs (AMD EPYC).", "phono3py and FourPhonon, phonon Boltzmann transport with three-phonon scattering and randomly sampled four-phonon processes, after a fit of force constants to given forces (24 atoms, 250 three-phonon q-points): 6.4 min on 16 vCPUs (Intel Xeon).", "Together these used 8.1 vCPU-hours."]}}